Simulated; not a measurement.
{"what": "The least recoil energy that knocks H off a surface, as in sputtering and in the ion step of plasma atomic layer etching", "surface": "hydroxylated anatase TiO₂(001), with 4.7 terminal OH per nm²", "kick": "It's given to the H atom, along the outward normal.", "series": "Other records change the material, its ending, the modifier, its coverage, the kicked atoms or the angle.", "method": "Born–Oppenheimer molecular dynamics in plane-wave PAW DFT, with r²SCAN in VASP, a cutoff of 400 eV and no dipole correction. It has Γ alone, Gaussian smearing of 0.08 eV, whose free energy it follows, and the PAW files H, O and Ti_pv.", "search": "The kicked atoms are given one common velocity, and the rest start still, at 0 K. Velocity Verlet moves them on VASP's forces, with no thermostat and a time step that keeps each move under about 0.1 Å. As bonds stretch, the electrons are solved again from spin-polarised starts, and a lower state is taken. A trial near the threshold then goes back to about where that state became the lower. The energy that it still gains is added to the outward motion of the kicked atoms and their ligands. A trial ends once the leading atom has turned back, or has come clear, with whatever it carries, by 2.5 Å more than the covalent radii's sum and at least 4 Å, or by 0.8 Å less once it's over the whole slab and pulled by under 0.2 eV/Å. One that does neither in 1.6 ps or 700 steps, or that nears the slab's next image, counts as not leaving. One that is clear counts as leaving if it has energy to spare. That is its kinetic energy along the normal, less the binding that remains and the numerical drift of the total energy, of which a hot molecule, or one with atoms that weren't kicked, is charged only its rise's share. The binding comes from the slab and the fragment calculated apart, each neutral and as it stands. Kicks are tried until one that takes it off and one that doesn't lie within 6%. That assumes that a stronger kick never does less, which can fail where the atom runs into others or can take them with it. Where that seemed likely, a weaker kick was tried too.", "limits": "This is one site and one direction, and counts only the first flight. What leaves is taken to be neutral, and the electrons stay in their lowest state that was found. Their total spin is free to change, which a real flight may be too quick for, and would then cost more. There are no vibrations, which would spread the threshold, and no spin–orbit coupling, which would lower it for a heavy open-shell atom. It isn't the ion energy at which sputtering begins, since an ion passes on only part of its energy, and that has to be turned outwards.", "check_against_measurements": "Three thresholds in r²SCAN were checked against electron-beam damage. A threshold's largest part is the energy to free an atom, which was checked by 24 elements' cohesive energies, without zero-point or spin–orbit terms. In r²SCAN those are a mean of 0.36 eV (6%) off, and the differences between elements 0.51 eV (25%), of which 94% have the right sign. The three thresholds meet the marks that were set beforehand, and those differences miss theirs, of 20%. Neither check has a surface of this sort, so it's unchecked.", "slab": "Ti₃₆H₁₂O₇₈, over 128 Å². The slab was cut from the bulk crystal, with 4 trilayers, of which the lowest 2 are held. Split water has opened every third row of its Ti–O–Ti bridges, at places that were sought with the learned potential PET-MAD and ranked in r²SCAN+rVV10. Its back has the same ending, which is held too. The spacing of the opened rows is this cell's, and the slab leaves out the real clean face's reconstruction. One OH in six gives no hydrogen bond. Its lattice is r²SCAN+rVV10's, from our DFT code. Its free atoms were relaxed in r²SCAN in VASP, to a largest force of 0.04 eV/Å.", "threshold_in_r²SCAN": {"eV": 5.8, "between_eV": [5.645, 5.955], "found": "as the middle of those two kicks, to within 2.7%", "the_H_leaves_just_above_it_as": "H", "ratio_to_the_frozen_removal_energy": 1.09}, "the_kicked_atoms": {"about": "In r²SCAN, before the kick. Bonds are judged by distance, up to 1.25 times the covalent radii's sum, but none is counted between a compound's cations, and only one for an H on a non-metal. Bader's charges scatter by about 0.1 e between like atoms.", "kicked_mass_Da": 1.0, "depth_of_the_H_under_the_highest_atom_Å": 0.0, "bonds_to_the_rest_Å": {"H–O": [0.97]}, "Bader_charges_e": {"the_kicked_H": 0.64, "mean_of_the_atoms_that_hold_it": {"O": -1.18}}, "the_slab's_gap_on_these_k_points_eV": 2.8}, "frozen_removal_energy": {"about": "The energy to take the kicked atoms far away with every atom frozen, theirs and the slab's, as single points on the r²SCAN structure. The slab and the free atoms are each neutral, and each the lowest that a few starting spins led to. The other methods start from r²SCAN's electronic states, and only rVV10 has long-range dispersion. Nothing relaxes, so it's more than a desorption energy.", "eV": {"r²SCAN": 5.32, "r²SCAN+rVV10": 5.34, "PBEsol": 5.55, "RPBE": 5.12, "HSE06": 5.37}, "the_methods": "agree that it costs energy", "spread_eV": 0.43, "spread_%_of_r²SCAN's": 8.0, "moments_in_r²SCAN_μB": {"free H": 1, "the slab that is left": 1.0}}, "trials_in_r²SCAN": [{"kick_eV": 5.645, "outcome": "the H turned back", "after_fs": 22, "steps_calculated": 35, "highest_rise_Å": 1.6, "gained_by_changes_of_spin_state_eV": 0.04, "drift_of_the_total_energy_%_of_the_kick": 0.6}, {"kick_eV": 5.955, "outcome": "H leaves", "after_fs": 23, "steps_calculated": 39, "highest_rise_Å": 2.47, "kinetic_energy_along_the_normal_eV": 0.17, "binding_that_remains_eV": 0.02, "spare_eV": 0.11, "gained_by_changes_of_spin_state_eV": 0.04, "drift_of_the_total_energy_%_of_the_kick": 0.6}, {"kick_eV": 7.749, "outcome": "H leaves", "after_fs": 11, "steps_calculated": 38, "highest_rise_Å": 2.6, "kinetic_energy_along_the_normal_eV": 2.17, "binding_that_remains_eV": 0.01, "spare_eV": 2.13, "gained_by_changes_of_spin_state_eV": 0.03, "drift_of_the_total_energy_%_of_the_kick": 0.4}], "the_slowest_flight_that_left": {"about": "In r²SCAN, after the kick of 5.955 eV. The rise, the kinetic energy and the pull are along the normal, for the centre of mass of the kicked atoms with any ligands that hung on them, less any that have broken away. Their moment is that within the PAW spheres, which hold only part of it.", "columns": ["fs", "rise_Å", "kinetic_energy_eV", "the_cell's_potential_energy_eV", "pull_back_eV_per_Å", "moment_μB"], "rows": [[1.71, 0.53, 3.76, 2.14, 5.62, 0.0], [4.1, 1.03, 1.38, 4.28, 3.11, 0.22], [8.46, 1.55, 0.41, 5.13, 0.9, 0.33], [15.19, 2.03, 0.21, 5.33, 0.16, 0.37]], "hardest_pull_eV_per_Å": 5.62, "at_a_rise_of_Å": 0.53, "as_H_comes_clear": {"angle_from_the_normal_deg": 53, "kinetic_energy_of_its_sideways_motion_eV": 0.31, "kinetic_energy_of_the_slab_eV": 0.1, "largest_move_of_an_atom_of_the_slab_Å": 0.26}}, "least_energy_of_a_particle_that_could_give_the_kick": {"about": "By the kinematics of one elastic head-on collision, from the r²SCAN threshold. They hold only for one direct hit from behind the atom, as by an electron that has crossed a thin foil, and aren't thresholds for a plasma's ions.", "an_ion_eV": {"He": 9.02, "Ne": 32.0, "Ar": 60.4, "Kr": 123.0, "Xe": 192.0}, "an_electron_keV": 2.66}, "tests_of_the_method": {"The frozen removal energy in r²SCAN on a shifted 2×2 mesh": {"eV": 5.32, "difference_eV": 0.0, "difference_%": 0.0}}, "structure": {"about": "In Å, with atoms counted from 0.", "cell": [[11.325, 0.0, 0.0], [0.0, 11.325, 0.0], [0.0, 0.0, 25.8]], "symbols": ["H", "H", "H", "O", "H", "H", "H", "O", "O", "O", "O", "O", "O", "O", "O", "O", "O", "O", "Ti", "Ti", "Ti", "Ti", "Ti", "Ti", "Ti", "Ti", "Ti", "O", "O", "O", "O", "O", "O", "O", "O", "O", "O", "O", "O", "O", "O", "O", "O", "O", "O", "Ti", "Ti", "Ti", "Ti", "Ti", "Ti", "Ti", "Ti", "Ti", "O", "O", "O", "O", "O", "O", "O", "O", "O", "O", "O", "O", "O", "O", "O", "O", "O", "O", "Ti", "Ti", "Ti", "Ti", "Ti", "Ti", "Ti", "Ti", "Ti", "O", "O", "O", "O", "O", "O", "O", "O", "O", "O", "O", "O", "O", "O", "O", "O", "O", "O", "Ti", "Ti", "Ti", "Ti", "Ti", "Ti", "Ti", "Ti", "Ti", "O", "O", "O", "O", "O", "O", "O", "O", "O", "O", "O", "H", "H", "H", "O", "H", "H", "H"], "positions": [[8.209, 0.358, 2.0], [1.219, 0.565, 2.51], [5.074, 3.08, 2.616], [7.602, 0.597, 2.709], [11.316, 2.146, 2.725], [7.426, 2.144, 2.76], [3.692, 1.567, 2.768], [11.254, 3.138, 2.788], [0.296, 0.587, 2.818], [3.492, 0.589, 2.821], [7.269, 3.125, 2.881], [4.137, 3.077, 2.883], [3.805, 9.166, 3.598], [7.56, 5.909, 3.598], [0.017, 5.879, 3.621], [11.28, 9.149, 3.622], [3.733, 5.895, 3.627], [7.571, 9.197, 3.658], [11.31, 4.165, 4.206], [3.755, 10.856, 4.22], [7.536, 10.867, 4.233], [7.527, 4.213, 4.252], [11.322, 10.812, 4.269], [3.772, 4.221, 4.28], [3.772, 7.538, 4.405], [-0.001, 7.499, 4.414], [7.549, 7.511, 4.417], [5.666, 11.151, 4.643], [9.453, 11.131, 4.65], [1.91, 3.917, 4.657], [9.411, 4.004, 4.693], [1.871, 10.9, 4.752], [5.663, 7.532, 4.775], [5.644, 4.198, 4.778], [1.884, 7.566, 4.78], [9.434, 7.519, 4.785], [11.323, 3.737, 6.187], [7.551, 11.246, 6.197], [3.781, 11.277, 6.204], [7.541, 3.722, 6.218], [3.765, 3.738, 6.233], [11.315, 11.25, 6.237], [3.774, 7.502, 6.328], [7.546, 7.479, 6.333], [11.324, 7.494, 6.337], [9.431, 3.734, 6.633], [1.874, 3.714, 6.639], [5.655, 11.305, 6.639], [9.438, 11.298, 6.65], [1.89, 11.271, 6.658], [5.659, 3.75, 6.664], [1.887, 7.501, 6.727], [5.658, 7.518, 6.728], [9.437, 7.51, 6.728], [1.876, 1.839, 7.058], [5.665, 1.846, 7.06], [9.434, 1.844, 7.06], [5.66, 9.404, 7.093], [1.883, 5.615, 7.093], [9.427, 9.398, 7.096], [9.435, 5.617, 7.103], [1.894, 9.389, 7.119], [5.657, 5.632, 7.125], [1.883, 7.514, 8.683], [5.653, 11.287, 8.622], [9.434, 7.507, 8.701], [9.456, 11.294, 8.656], [5.66, 7.516, 8.719], [1.872, 11.294, 8.674], [9.444, 3.725, 8.702], [1.863, 3.723, 8.696], [5.666, 3.72, 8.712], [9.432, 9.413, 9.049], [1.888, 9.416, 9.06], [5.659, 9.41, 9.052], [1.877, 5.621, 9.115], [5.656, 1.825, 9.106], [9.437, 1.861, 9.117], [1.887, 1.861, 9.127], [5.666, 5.59, 9.148], [9.429, 5.606, 9.146], [7.548, 9.405, 9.451], [11.324, 9.366, 9.459], [3.771, 9.413, 9.465], [7.557, 1.802, 9.532], [3.775, 5.63, 9.556], [11.323, 5.615, 9.568], [3.763, 1.823, 9.562], [11.32, 1.801, 9.577], [7.541, 5.632, 9.603], [9.435, 9.419, 11.009], [5.663, 9.497, 11.011], [1.895, 6.059, 11.023], [1.883, 9.438, 11.027], [5.674, 1.435, 11.018], [9.452, 5.868, 11.103], [5.631, 5.75, 11.158], [9.419, 1.71, 11.126], [1.882, 1.734, 11.137], [11.321, 9.398, 11.388], [7.548, 9.402, 11.391], [3.775, 9.44, 11.401], [3.769, 6.098, 11.518], [7.548, 1.388, 11.515], [0.009, 6.089, 11.549], [0.007, 1.442, 11.555], [3.792, 1.425, 11.562], [7.555, 6.048, 11.604], [11.298, 11.096, 12.139], [3.834, 7.783, 12.163], [7.611, 11.053, 12.192], [7.505, 7.772, 12.181], [11.31, 7.792, 12.211], [3.734, 11.066, 12.226], [3.395, 4.966, 12.936], [0.26, 4.994, 12.921], [4.081, 2.515, 12.939], [7.207, 2.508, 12.945], [7.649, 5.036, 13.042], [3.852, 3.494, 13.014], [0.096, 4.011, 13.057], [7.563, 4.041, 13.093], [11.253, 2.482, 13.098], [2.454, 4.968, 13.2], [6.268, 2.5, 13.225], [10.715, 2.2, 13.85]], "held_atoms": [0, 1, 2, 3, 4, 5, 6, 7, 8, 9, 10, 11, 12, 13, 14, 15, 16, 17, 18, 19, 20, 21, 22, 23, 24, 25, 26, 27, 28, 29, 30, 31, 32, 33, 34, 35, 36, 37, 38, 39, 40, 41, 42, 43, 44, 45, 46, 47, 48, 49, 50, 51, 52, 53, 54, 55, 56, 57, 58, 59, 60, 61, 62], "kicked_atoms": [125], "direction_of_the_kick": [0, 0, 1], "moves_of_over_0.2_Å_by_the_end_of_the_trial_at_5.955_eV": {"H 120": [0.05, 0.06, 0.25], "O 122": [-0.09, -0.04, 0.19], "H 125": [1.5, 0.45, 2.47]}}, "run_times": ["r²SCAN relaxation in VASP (126 atoms): 1,263 s on 32 vCPUs (AMD EPYC).", "single point in VASP (r²SCAN), 6 runs (125 to 126 atoms): 132 to 760 s each on 32 vCPUs (AMD EPYC, Intel Xeon).", "single points of a free atom or molecule in VASP, in several spin states (r²SCAN) (1 atoms): 19 s on 16 vCPUs (Intel Xeon).", "a leg of a r²SCAN trajectory in VASP, 6 runs (126 atoms): 474 to 5,995 s each on 32 vCPUs (AMD EPYC, Intel Xeon).", "single points in VASP (r²SCAN, r²SCAN+rVV10, PBEsol, RPBE), 2 runs (125 to 126 atoms): 226 to 653 s each on 32 vCPUs (AMD EPYC).", "single points of a free atom or molecule in VASP, in several spin states (r²SCAN, r²SCAN+rVV10, PBEsol, RPBE) (1 atoms): 44 s on 16 vCPUs (Intel Xeon).", "r²SCAN single point in VASP, with Bader's charges by critic2 (126 atoms): 135 s on 32 vCPUs (AMD EPYC).", "single points in VASP (r²SCAN, HSE06), 2 runs (125 to 126 atoms): 1,075 to 3,027 s each on 32 vCPUs (AMD EPYC).", "single points of a free atom or molecule in VASP, in several spin states (r²SCAN, HSE06) (1 atoms): 64 s on 16 vCPUs (AMD EPYC)."]}